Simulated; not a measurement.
{"step": "MoO((CH3)3CN)* → Mo((CH3)3CN)* + O*", "face": "Mo(111)", "about": "Part of a network of reactions for the thermal atomic layer deposition of Mo on itself. The slab was cut from the crystal at rev-vdW-DF2's lattice (a = 3.149 Å), and is 9.7 Å thick, with its lowest 50% of atoms held. In rev-vdW-DF2 its surface energy is 8% above that of the lowest face that was tried, (110). In rev-vdW-DF2's tests of this slab with Cl, CO and an adatom, a finer k-mesh than the energies' moved an energy of adsorption by up to 0.03 eV (1.5%), a wider cell (where the site was the same) by 0.010 eV (0.6%), and more held layers by 0.06 eV (3.7%), where the percentages are of those energies' mean size.", "method": "Plane-wave PAW DFT in our DFT code. rev-vdW-DF2 made the structures and vibrations, from starts that learned potentials proposed, and r²SCAN+rVV10, optB88-vdW and RPBE are single points on those structures. optB88-vdW is close kin to rev-vdW-DF2, so their agreement shows little, and RPBE has no dispersion, so it binds large fragments too weakly. A star marks what is adsorbed. Each fragment is alone in its cell on a clean face, where a film that grows is crowded and rough. Energies are electronic, with no zero-point energy unless they say so. The slab is Mo84, with its lowest 42 atoms held, in a cell of 1.20 nm² by 27.5 Å, with a dipole correction. Its k-mesh is 2×2 shifted for structures and 3×3 shifted for energies, which are extrapolated from a Gaussian smearing of 0.2 eV. Each energy had a search for lower electronic states. rev-vdW-DF2's also tested for a magnet, and the other methods have spin only where it found one. Wavenumbers are with the slab held still, so by the reduced mass the stretch of a bond to one of its atoms is too low, by up to about half where that atom is much the lighter. Reactants and products are each at their lowest found, and apart, from runs that aren't among those timed here. Atoms count as bonded within 1.22 times the sum of their covalent radii plus 0.1 Å, and hollows of different stacking aren't told apart.", "search": "The learned potential PET-MAD began 18 scans and 40 guesses with the bonds half made, and refined the lowest, which it also tried at 24 other places. Another learned potential climbed from 32 copies of the lowest tops. DFT tried 2 of the lowest paths, and a lower one may exist. Moves between sites and conformers are taken to be faster than the step. One calculator jumped between all these structures, which is the likely cause of any warning on its trajectory's energy.", "known_errors": ["Against 15 barriers of small molecules on Ru, Rh, Ir and NiAl, derived from measurements (three are those of functionals that match molecular beams, one of them RPBE), the mean absolute error was 0.41 eV (46% of the mean size) in rev-vdW-DF2, 0.50 (55%) in r²SCAN+rVV10, 0.35 (39%) in optB88-vdW and 0.16 (18%) in RPBE. On average rev-vdW-DF2 put the 7 from the gas 0.56 eV (77%) too low, the 5 splittings on the surface 0.29 eV (31%) too low and the 3 recombinations 0.28 eV (22%) too high. In rev-vdW-DF2, 29 differences between them of over 0.2 eV (0.87 on average) were 58% off, and 86% had the right sign. So rev-vdW-DF2 missed our pass mark (0.2 eV and 25%, with differences under 50% off and 85% right in sign). RPBE met it. Trends between faces are barely tested. No measured case had a halogen, a precursor or a large ligand, or was on Mo or a silicide.", "In all 26 whole reactions that were checked against tabulated enthalpies (of metal halides, carbonyls and RuO₄), all four methods put the way from the gaseous precursor to the film too far uphill, by a mean 1.6 to 1.9 eV a molecule (47% to 57% of the mean size). Their spread doesn't show this error, and how it's shared among the steps is unknown.", "A random 162 steps were searched again on PET-MAD alone, about three times as hard and from another seed. In rev-vdW-DF2 its top was over 0.1 eV lower (about 14% of a typical barrier) in 24, and that much higher in 11. Only 10 of the lower ones were converged saddles that lead to the products, and those were at most 0.5 eV lower.", "As a test of the program alone, VASP made r²SCAN+rVV10 single points on the same structures for 1099 steps of smaller fragments without spin. Its barriers differed from our DFT code's by a mean 0.004 eV (0.6% of their mean size), and by at most 0.03."], "outcome": "The top is a saddle that was converged on DFT's forces, with a negative curvature along its mode. DFT relaxations from its two sides gave the structures before and after it. Those could stop at 0.05 eV/Å, so either may be a shelf and no true minimum.", "top_above_the_reactants_eV": {"rev-vdW-DF2": 1.19, "r²SCAN+rVV10": 1.33, "optB88-vdW": 1.15, "RPBE": 0.93, "range": "0.40 eV, 35% of their mean size (0.18 eV without RPBE)"}, "reaction_energy_eV": {"rev-vdW-DF2": 0.66, "r²SCAN+rVV10": 0.71, "optB88-vdW": 0.68, "RPBE": 0.73, "range": "0.07 eV, 10% of their mean size (0.05 eV without RPBE)", "signs": "agree"}, "rates": {"about": "By transition-state theory, at kT/h over the highest in free energy of the top and the two sides, with no tunnelling, diffusion or count of equivalent paths. Where two fragments meet, a constant is per site, and is to be multiplied by both coverages. The adsorbate's atoms vibrate harmonically on a rigid slab, with imaginary modes and those under 50 cm⁻¹ raised to that, which understates the entropy of what is loosely bound.", "°C": [200, 300, 400], "forward": {"rev-vdW-DF2_zero_point_change_to_the_top_eV": -0.01, "rev-vdW-DF2_prefactor_over_the_top_at_300_°C_per_s": "9.0e+12", "log10_rate_constant_per_s": {"rev-vdW-DF2": [0.4, 2.6, 4.2], "r²SCAN+rVV10": [-1.1, 1.4, 3.1], "optB88-vdW": [0.8, 2.9, 4.4], "RPBE": [3.1, 4.9, 6.1], "range": [4.2, 3.5, 3.0], "range_without_RPBE": [1.9, 1.5, 1.3]}}, "backward": {"rev-vdW-DF2_zero_point_change_to_the_top_eV": 0.0, "rev-vdW-DF2_prefactor_over_the_top_at_300_°C_per_s": "5.2e+12", "log10_rate_constant_per_s": {"rev-vdW-DF2": [7.0, 8.0, 8.7], "r²SCAN+rVV10": [6.1, 7.3, 8.1], "optB88-vdW": [7.6, 8.5, 9.2], "RPBE": [10.5, 10.9, 11.2], "range": [4.4, 3.6, 3.1], "range_without_RPBE": [1.5, 1.2, 1.1]}}}, "in_rev-vdW-DF2": {"apart": {"MoO((CH3)3CN)*": "Mo to 7 Mo; N to 2 Mo; O to 2 Mo", "Mo((CH3)3CN)*": "Mo to 7 Mo; N to 2 Mo", "O*": "O to 4 Mo"}, "along_the_path": {"before": {"eV_against_the_top_on_the_structures_mesh": -0.41, "parting_Mo1–O16_Å": 2.0, "bonded": "Mo to 7 Mo; N to 2 Mo; O to 1 Mo"}, "top": {"eV_against_the_top_on_the_structures_mesh": 0.0, "parting_Mo1–O16_Å": 2.94, "bonded": "Mo to 7 Mo; N to 2 Mo; O to 1 Mo"}, "after": {"eV_against_the_top_on_the_structures_mesh": -0.01, "parting_Mo1–O16_Å": 3.29, "bonded": "Mo to 7 Mo; N to 2 Mo; O to 1 Mo"}}, "at_the_top": {"bonds_to_the_slab_Å": {"Mo1–Mo(s)": [2.42, 2.62, 2.76, 2.78, 2.88, 3.06, 3.08], "N15–Mo(s)": [2.06, 2.22], "O16–Mo(s)": [1.74]}, "own_bonds_Å": {"C2–C6": 1.53, "C6–C7": 1.54, "C6–C11": 1.54, "Mo1–N15": 2.08, "C6–N15": 1.49}, "bader_charge_e": -1.44, "bader_charges_e": {"Mo1": 0.35, "C2": -0.0, "C6": 0.35, "C7": -0.04, "C11": -0.0, "N15": -1.2, "O16": -0.89}, "work_function_eV": {"clean": 4.27, "with_it": 4.12}, "d_band_centre_of_the_bonded_atoms_when_clean_eV": -0.17, "largest_move_of_a_slab_atom_Å": 0.33, "wavenumbers_cm-1": "64i 73 84 98 124 141 152 177 213 230 241 250 294 325 362 420 484 511 545 768 797 882 904 918 948 988 1022 1144 1190 1210 1283 1338 1363 1400 1422 1429 1440 1450 1472 2715 2855 2901 2919 2970 2983 2987 2994 3032", "structure_Å": "Mo1 0.00 0.00 0.86; C2 -1.76 0.12 3.76; H3 -0.81 -0.44 3.84; H4 -2.25 0.06 4.75; H5 -1.53 1.16 3.53; C6 -2.65 -0.52 2.68; C7 -3.96 0.28 2.55; H8 -3.74 1.29 2.15; H9 -4.66 -0.31 1.91; H10 -4.47 0.41 3.52; C11 -2.98 -1.96 3.08; H12 -2.05 -2.56 3.17; H13 -3.50 -2.00 4.04; H14 -3.61 -2.44 2.32; N15 -1.95 -0.52 1.37; O16 -0.70 2.60 2.05; Mo(s) 0.08 -0.05 -1.56; Mo(s) 0.93 -2.50 -0.67; Mo(s) 1.81 1.90 -0.70; Mo(s) -2.46 0.41 -0.57; Mo(s) -1.62 -2.09 0.08; Mo(s) 2.62 -0.52 0.08; Mo(s) -0.70 2.46 0.31"}}, "run_times": ["a search for a fragment's poses with the learned potential PET-MAD (100 atoms): 1,121 s on 16 vCPUs (AMD EPYC).", "a search for a step's saddles with the learned potential PET-MAD (100 atoms): 854 s on 16 vCPUs (AMD EPYC).", "rev-vdW-DF2 search for a saddle and its ends in our DFT code, with the learned potential PET-MAD choosing the steps (100 atoms): 1,300 s on 16 vCPUs (AMD EPYC).", "rev-vdW-DF2 relaxation of a slab in our DFT code (84 atoms): 71 s on 16 vCPUs (Intel Xeon).", "rev-vdW-DF2 single point on a slab in our DFT code, with a search for lower electronic states, 3 runs (84 to 100 atoms): 73 to 946 s each on 16 vCPUs (AMD EPYC, Intel Xeon).", "r²SCAN+rVV10 single point on a slab in our DFT code, with a search for lower electronic states, 2 runs (84 to 100 atoms): 220 to 300 s each on 16 vCPUs (AMD EPYC).", "optB88-vdW single point on a slab in our DFT code, with a search for lower electronic states, 2 runs (84 to 100 atoms): 70 to 186 s each on 16 vCPUs (AMD EPYC, Intel Xeon).", "RPBE single point on a slab in our DFT code, with a search for lower electronic states, 2 runs (84 to 100 atoms): 80 to 86 s each on 16 vCPUs (AMD EPYC).", "searches for saddles and their ends with a learned potential, and not DFT (100 atoms): 38 s on one shared H100.", "rev-vdW-DF2 force constants of an adsorbate by finite differences in our DFT code, 3 runs (100 atoms): 831 to 1,896 s each on 16 vCPUs (AMD EPYC, Intel Xeon)."]}